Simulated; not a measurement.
{"property": "core-level binding energies and their shifts (XPS)", "surface": "bare C54-TiSi₂(001)", "species": "SiMeCl3 (trichloro(methyl)silane), after a reaction on the surface. It is split into CH3Cl2Si (bonded to the surface's Si and Ti) and Cl (bonded to the surface's Ti). Within the adsorbate 1 Si–Cl bond opened.", "structure_from": "r²SCAN+rVV10 in our DFT code relaxed it, after a search with a learned potential. That search was for the whole adsorbate and met this product on the way, so other products may lie lower, and the barrier to it wasn't calculated. In that functional it lies at -2.55 eV from the clean slab and the free adsorbate.", "series": ["Core levels of the products of the adsorption of the methylchlorosilanes on bare C54-TiSi₂(001), changing the number of Cl", "Core levels of the products of the adsorption of SiMeCl3 on bare silicides and aluminides, changing the compound"], "slab": "The slab was cut from the bulk crystal, with 4 atomic layers. The lowest 2 are held at the bulk's places. Here its cell has 32 Ti, 65 Si, C, 3 H and 3 Cl in all, on 1.57 nm², which makes 0.64 of the added species per nm². This four-layer slab takes a slight (2×1) distortion, which is calculated and not a measured one. The clean face is metastable, as a rearranged form of a slab of 96 atoms lies about 1.1 eV lower in r²SCAN+rVV10.", "definition": "A binding energy is the energy that takes one electron out of that atom's core shell, with the other electrons relaxed and the nuclei held, as in the main line of an X-ray photoelectron spectrum (XPS). It counts from the Fermi level. For a shift from a gas, the clean face's work function is added. A shift is this line less the other, so that a positive one is a higher binding energy. Its initial-state part is the change in the depth of the shell's Kohn–Sham level without a hole, and its final-state part is the rest, which is negative where the hole is better screened. Satellites, multiplets and vibrations are left out.", "method": "Plane-wave PAW DFT in VASP 6.6.1, in r²SCAN, RPBE and PBEsol, all on that one structure, with a cutoff of 450 eV, real-space projectors, Gaussian smearing of 0.15 eV, a Γ-centred 3×3 mesh, and the Coulomb kernel cut off across the vacuum. The PAW files are Ti_sv, Si_GW, C, H and Cl_GW. Each energy is the difference of two self-consistent total energies, with and without the hole (ΔSCF). The hole is spherical and has no spin, and the rest of the core is frozen. The runs have no spin. The electron goes to the Fermi level. Our own classical correction, for a charge and its mirror image with the calculated dipole, takes out the repulsion of the hole's periodic images. Charges are Bader's, from critic2, and count the hole's own. They're only a rough guide to a shift, since a hole makes its atom's basin swell, and the border between two atoms of one element moves easily. So a species' gain of Bader electrons overstates what the hole draws from the slab, most of all where its atom is bonded to the surface. A bond here is a distance within about 0.4 Å of the sum of two covalent radii. For H that is 0.3 Å, so a line's fragment may be named without an H that bridges to the surface.", "scale": "The calculation gives only differences, so each functional is made to match one measured line of each element, which no shift depends on: Si 2p3/2 at 107.1 eV in SiH4 gas (our estimate from the 107.3 eV that Ozaki et al., 2016 give for Si 2p, which we take for the doublet's centre); Cl 2p3/2 at 207.39 eV in HCl gas (as given by Beach, 1985); C 1s at 290.84 eV in CH4 gas (as given by Wang and Chong, 2025); Ti 2p3/2 at 453.8 eV from the Fermi level in titanium (as given by the X-Ray Data Booklet).", "known_errors": "Our lab check was on faces of metals, clean and with atoms or small molecules. r²SCAN missed 19 measured shifts of the substrate's own top atoms by 0.07 eV on average, or 20% of their mean size (RPBE by 0.06 eV and PBEsol by 0.06 eV), and by 0.1 at most, and had the right sign in 15 of the 15 of 0.2 eV or more. It missed 34 binding energies by 0.20 eV on average, or 0.05% (RPBE by 0.26 eV and PBEsol by 0.27 eV), and by 0.7 at most. In a change of those from one species or surface to another it missed by 0.29 eV, or 23% of the changes' mean size. That met our own marks. It had no case like this one, with such a species on this sort of substrate, so these values' errors may be larger. The scale of Ti is set in a metallic crystal, and carries over to other materials less well. On such scales r²SCAN's binding energies of gases were off from measurements by -0.1 to +0.1 eV for Sn, -1.2 to -0.3 eV for Ti, -1.1 to -0.3 eV for Cr, +0.3 to +0.4 eV for Fe and +0.2 to +0.9 eV for Co (at most 0.3%), and no other element was tested. A distance between such a line and another element's has that error too, and shifts between like compounds should be surer. On the molecules by which we chose the PAW files, r²SCAN's shifts differed on average from those of all-electron PySCF, whose whole core relaxes, by 0.18 eV for Si (7%; 6 molecules; 0.11 eV in the final-state part alone), 0.09 eV for Cl (3%; 7 molecules; 0.03 eV in the final-state part alone), 0.05 eV for C (1%; 10 molecules; 0.03 eV in the final-state part alone) and 0.09 eV for Ti (3%; 3 molecules; 0.10 eV in the final-state part alone). In tests on Al, Cu or Ru, a line moved by 0.02 eV on average and 0.07 at most with the holes twice as far apart, at the same coverage (6 holes, in PBEsol); by 0.01 eV on average and 0.02 at most with a finer k-mesh (6 holes, in PBEsol); by 0.04 eV on average and 0.14 at most with a cutoff of 600 eV and exact projectors (6 holes, in r²SCAN). At the top of a tall species the holes' distance moved one by 0.11 eV. No thicker slab of a metal was tested. No shift of a surface species from a free molecule was checked against measurements, and such a one also has the error of the face's vacuum level. The lines are for this coverage, and include the field of the species in the other cells. In three PBEsol tests outside metals, a quarter of the coverage moved a line by 0.14 to 0.37 eV, or 14 to 27% of the species' change to the vacuum level. A line also depends on its structure: bonds 0.02 Å shorter moved one molecule's Hf 4f by 0.22 eV.", "substrate": {"about": "Its own lines are of a hole in a supercell of 108 atoms of the bulk crystal, at the slab's calculated lattice. The scales' crystals have lattices of their own, so even a pure metal's line can differ a little from the one that sets its scale.", "binding_energy_eV": {"Ti 2p3/2": {"r²SCAN": 453.35, "RPBE": 453.39, "PBEsol": 453.36}, "Si 2p3/2": {"r²SCAN": 98.97, "RPBE": 99.08, "PBEsol": 99.16}}, "clean_face's_work_function_eV": {"r²SCAN": 3.76, "RPBE": 3.66, "PBEsol": 3.84}, "work_function_with_the_species_in_r²SCAN_eV": 3.8}, "lines": [{"line": "Si 2p3/2", "atom": "Si1", "which_is": "Si in CH3Cl2Si, bonded to C and 2 Cl, and to Si of the surface", "atoms_like_it_with_itself": 1, "bond_lengths_ang": {"C": [1.86], "Cl": [2.18, 2.18], "surface Si": [2.36]}, "height_over_the_clean_face's_outermost_heavy_atom_ang": 2.4, "binding_energy_eV": {"r²SCAN": 101.72, "RPBE": 101.61, "PBEsol": 101.64}, "shifts": [{"from": "the substrate's own line", "eV": {"r²SCAN": 2.74, "RPBE": 2.53, "PBEsol": 2.48}, "initial-state_part_in_r²SCAN_eV": 2.04, "final-state_part_in_r²SCAN_eV": 0.7}, {"from": "free SiMeCl3's Si bonded to C and 3 Cl", "eV": {"r²SCAN": -3.67, "RPBE": -3.66, "PBEsol": -3.52}, "initial-state_part_in_r²SCAN_eV": -0.88, "final-state_part_in_r²SCAN_eV": -2.79}], "in_r²SCAN": {"bader_charge_without_and_with_the_hole_e": [1.58, 0.92], "species'_gain_of_bader_electrons_with_the_hole": 0.85, "correction_for_the_hole's_images_already_included_eV": -0.01}}, {"line": "Cl 2p3/2", "atom": "Cl2", "which_is": "Cl, bonded to Ti of the surface", "atoms_like_it_with_itself": 1, "bond_lengths_ang": {"surface Ti": [2.3]}, "height_over_the_clean_face's_outermost_heavy_atom_ang": 2.4, "binding_energy_eV": {"r²SCAN": 198.18, "RPBE": 198.18, "PBEsol": 198.24}, "shifts": [{"from": "free SiMeCl3's Cl bonded to Si", "eV": {"r²SCAN": -4.34, "RPBE": -4.34, "PBEsol": -4.17}, "initial-state_part_in_r²SCAN_eV": -1.48, "final-state_part_in_r²SCAN_eV": -2.86}], "in_r²SCAN": {"bader_charge_without_and_with_the_hole_e": [-0.67, -0.04], "species'_gain_of_bader_electrons_with_the_hole": 0.45, "correction_for_the_hole's_images_already_included_eV": -0.02}}, {"line": "C 1s", "atom": "C3", "which_is": "C in CH3Cl2Si, bonded to 3 H and Si", "atoms_like_it_with_itself": 1, "bond_lengths_ang": {"H": [1.09, 1.09, 1.09], "Si": [1.86]}, "height_over_the_clean_face's_outermost_heavy_atom_ang": 4.1, "doubt": "The hole draws much of an electron from the slab, although it lies over 4 Å above the surface. That state may be weak in a spectrum, whose main line would then lie higher.", "binding_energy_eV": {"r²SCAN": 284.8, "RPBE": 284.77, "PBEsol": 284.78}, "shifts": [{"from": "free SiMeCl3's C bonded to 3 H and Si", "eV": {"r²SCAN": -2.33, "RPBE": -2.4, "PBEsol": -2.31}, "initial-state_part_in_r²SCAN_eV": -0.32, "final-state_part_in_r²SCAN_eV": -2.01}], "in_r²SCAN": {"bader_charge_without_and_with_the_hole_e": [-0.75, -1.4], "species'_gain_of_bader_electrons_with_the_hole": 0.52, "correction_for_the_hole's_images_already_included_eV": -0.11}}, {"line": "Cl 2p3/2", "atom": "Cl4", "which_is": "Cl in CH3Cl2Si, bonded to Si, and to Ti of the surface", "atoms_like_it_with_itself": 2, "bond_lengths_ang": {"Si": [2.18], "surface Ti": [2.61]}, "height_over_the_clean_face's_outermost_heavy_atom_ang": 2.6, "binding_energy_eV": {"r²SCAN": 200.2, "RPBE": 200.1, "PBEsol": 200.12}, "shifts": [{"from": "free SiMeCl3's Cl bonded to Si", "eV": {"r²SCAN": -2.32, "RPBE": -2.42, "PBEsol": -2.3}, "initial-state_part_in_r²SCAN_eV": 0.3, "final-state_part_in_r²SCAN_eV": -2.62}], "in_r²SCAN": {"bader_charge_without_and_with_the_hole_e": [-0.77, -0.11], "species'_gain_of_bader_electrons_with_the_hole": 0.51, "correction_for_the_hole's_images_already_included_eV": -0.02}}, {"line": "Ti 2p3/2", "atom": "Ti5", "which_is": "surface Ti bonded to 8 Si, and to Cl of the species", "atoms_like_it_with_itself": 3, "bond_lengths_ang": {"Si": "2.59 to 2.89", "species Cl": [2.61]}, "height_over_the_clean_face's_outermost_heavy_atom_ang": 0.0, "binding_energy_eV": {"r²SCAN": 453.94, "RPBE": 453.93, "PBEsol": 453.9}, "shifts": [{"from": "the substrate's own line", "eV": {"r²SCAN": 0.59, "RPBE": 0.54, "PBEsol": 0.54}, "initial-state_part_in_r²SCAN_eV": 0.94, "final-state_part_in_r²SCAN_eV": -0.35}], "in_r²SCAN": {"bader_charge_without_and_with_the_hole_e": [1.28, 0.89], "range_of_the_like_atoms'_initial-state_shifts_from_this_one_eV": [0.0, 0.21], "correction_for_the_hole's_images_already_included_eV": 0.0}}, {"line": "Si 2p3/2", "atom": "Si6", "which_is": "surface Si bonded to 3 Si and 4 Ti, and to Si of the species", "atoms_like_it_with_itself": 1, "bond_lengths_ang": {"Si": [2.55, 2.57, 2.62], "Ti": [2.63, 2.7, 2.86, 2.95], "species Si": [2.36]}, "height_over_the_clean_face's_outermost_heavy_atom_ang": 0.1, "binding_energy_eV": {"r²SCAN": 99.39, "RPBE": 99.48, "PBEsol": 99.57}, "shifts": [{"from": "the substrate's own line", "eV": {"r²SCAN": 0.42, "RPBE": 0.41, "PBEsol": 0.42}, "initial-state_part_in_r²SCAN_eV": 0.41, "final-state_part_in_r²SCAN_eV": 0.01}], "in_r²SCAN": {"bader_charge_without_and_with_the_hole_e": [-0.18, -1.03], "correction_for_the_hole's_images_already_included_eV": 0.0}}], "agreement_of_the_functionals": {"shifts_whose_sign_they_agree_on": 7, "shifts_whose_sign_they_disagree_on": 0, "their_mean_span": "0.12 eV, or 5% of the shifts' mean size"}, "clean_face's_top_atoms'_binding_energies_in_r²SCAN_eV": ["Si bonded to 2 Si and 4 Ti, 0.1 Å deep: 99.04", "Ti bonded to 8 Si, 0.1 Å deep: 453.74", "Ti bonded to 10 Si, 2.2 Å deep: 453.35", "Ti bonded to 10 Si, 2.1 Å deep: 453.68", "Si bonded to 2 Si and 5 Ti, 2.2 Å deep: 99.11"], "structure": {"about": "In Å, with z along the outward normal. The atoms with lines are numbered, and the rest of the species and the slab's nearest atoms follow.", "cell_ang": [[12.547, 0.0, 0.0], [-1.763, 12.492, 0.0], [0.0, 0.0, 22.0]], "atoms": ["Si1 0.00 0.00 0.00", "Cl2 -1.22 3.22 -0.03", "C3 -0.26 0.70 1.70", "Cl4 2.08 -0.60 0.16", "Ti5 2.56 -0.19 -2.37", "Si6 -0.19 0.59 -2.27", "H 0.02 -0.06 2.43", "H -1.30 0.98 1.84", "H 0.36 1.59 1.84", "Cl -1.24 -1.78 0.14", "Ti -1.10 3.06 -2.32", "Si -2.73 0.69 -2.49", "Si -0.59 1.70 -4.56", "Si 3.00 -1.45 -4.59", "Ti -1.93 -1.79 -2.38", "Si 3.35 -2.68 -2.51", "Si 2.05 1.13 -4.58", "Si 1.76 2.32 -2.48", "Ti 0.27 -0.92 -4.46", "Si 4.38 1.82 -2.40", "Si 5.26 -0.58 -2.42", "Si 0.80 -2.48 -2.56", "Ti 4.79 0.61 -4.62", "Si -2.42 -0.46 -4.58", "Si -1.99 5.72 -2.43"]}, "run_times": ["the ground state of a slab in VASP, in PBEsol and then RPBE and then r²SCAN (104 atoms): 2,726 s on 16 vCPUs (Intel Xeon).", "a core hole of a slab in VASP, in PBEsol and then RPBE and then r²SCAN, 6 runs (104 atoms): 2,746 to 5,221 s each on 16 vCPUs (Intel Xeon)."]}